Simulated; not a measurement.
{"formula": "CsAuBr3", "space_group": "I4/mmm", "property": "the paramagnet's gap, local moments and mass enhancement, from its d electrons' repulsion", "method": {"name": "DFT+DMFT, starting from the crystal as relaxed in r²SCAN+rVV10", "program": "w2dynamics 1.1.5; Quantum ESPRESSO 7.5; TRIQS 4.0.2", "settings": {"double_counting": "following", "bands": "pbesol", "kelvin": 600, "anion_u": true}, "run_in": "PBEsol+DMFT at 600 K", "by_quantity": ["band gap: PBEsol+DMFT at 600 K, paramagnetic"], "in_general": "Dynamical mean-field theory solves open d shells' density–density repulsion by quantum Monte Carlo, without magnetic order, spin–orbit coupling or correlations between atoms. It starts from DFT, with a fixed U lowering anions' p levels. U is from linear response (±0.5 eV), and J 70% of the atom's. Gaps are mostly within 1 eV of measurement (Fe₂O₃'s is nearly doubled), γ within about threefold. Some Mott insulators stay metallic. This calculation starts from PBEsol's bands. In our tests, whose pseudopotentials kept their model core charges, its gaps on r²SCAN's and PBEsol's bands differed by up to about 0.8 eV, either way. On r²SCAN's bands with those pseudopotentials, over a third of the high-spin oxides of Mn, Fe and Co didn't settle, and so got no values. On PBEsol's, the fluoride MnF₂'s gap is 2 to 4 eV too narrow. Quantum ESPRESSO gives the bands and U. TRIQS gives the orbitals and lattice sums, and w2dynamics the Monte Carlo, which TRIQS repeats. Our own scripts run the loop, fit the self-energy, and derive gaps, masses and γ.", "caveats": ["A broad band may give none, though it holds many states. The gap is found from a self-energy that is continued from imaginary frequencies, so gaps that differ by under about 0.4 eV may differ only by noise.", "Hund's coupling, the double counting and the use of a U on anions were chosen here to suit measured gaps, masses and heat capacities, perhaps including this crystal's."]}, "structure": {"cell": {"a": 7.677, "c": 11.26}, "sites": [["Cs", "4d", 0, 0.5, 0.25], ["Au", "2a", 0, 0, 0], ["Au", "2b", 0, 0, 0.5], ["Br", "4e", 0, 0, 0.2174], ["Br", "8h", 0.2704, 0.2704, 0]], "relaxed_in": "r²SCAN+rVV10", "starting_structure": "a calculated one from the Materials Project"}, "values": {"paramagnet's_state_by_DMFT_(insulator_semimetal_bad_metal_damped_metal_or_Fermi_liquid)": "insulator", "paramagnet's_gap_by_DMFT_in_eV": 0.5, "magnetic_ions'_share_of_the_states_at_the_poorer_edge_of_the_gap_by_DMFT_taken_as_0_if_there_is_no_gap_or_a_wide_band_sets_it_in_%": 0, "mass_enhancement_by_DMFT": null, "electronic_heat_capacity_coefficient_γ_by_DMFT_per_formula_unit_in_mJ/(mol_K²)": null, "paramagnet's_largest_lasting_local_moment_along_one_axis_by_DMFT_in_μB": 0, "largest_instantaneous_local_moment_along_one_axis_by_DMFT_in_μB": 0.65}, "notes_on_the_results": {"notes": ["DFT+DMFT of the paramagnet at 600 K, by w2dynamics and TRIQS on Quantum ESPRESSO's PBEsol bands without spin. The p levels are lowered by a fixed U, from linear response in other compounds: 3 eV on Br. The d shells have U from linear response and J at 70% of the free atom's: 5.5 and 0.66 eV for Au1; 4.9 and 0.66 eV for Au2. Spin–orbit coupling is left out, though in Au it can decide the state.", "The paramagnet is an insulator, with a gap of 0.5 eV, where the bands have a gap of 0.3 eV. In their nearest 0.5 eV, the main bodies of states are 20% Au1 d and 4% Au2 d on the filled side and 5% Au1 d and 21% Au2 d on the empty one.", "Au1's d shell holds 9.76 electrons with its share of the bonds (9.60 in the bands), and that number fluctuates by ±0.45. Electrons in each orbital, lowest level first (z lies about along the site's two shortest bonds, and x across those, towards a neighbouring Br): t₂g (dxy) 2.00; t₂g (dxz and dyz) 2.00 × 2; eg (dx²−y²) 1.95; eg (dz²) 1.82.", "Au1's moment is 0.48 μB at any instant, as a root mean square along one axis, and 0.00 μB of that lasts rather than being screened. Its d states peak at about −5.6 and −4.6 eV from the middle of the gap.", "Au2's d shell holds 9.53 electrons with its share of the bonds (9.44 in the bands), and that number fluctuates by ±0.57. Electrons in each orbital, lowest level first (x and y lie about along the site's four shortest bonds): dxy 2.00; dxz and dyz 2.00 × 2; dz² 1.96; dx²−y² 1.58.", "Au2's moment is 0.65 μB at any instant, as a root mean square along one axis, and 0.00 μB of that lasts rather than being screened. Its d states peak at about −4.5 and −2.2 eV from the middle of the gap. Peaks that lie over 1 eV away are rough, and may merge. A broad band may give none, though it holds many states. The gap is found from a self-energy that is continued from imaginary frequencies, so gaps that differ by under about 0.4 eV may differ only by noise."]}, "run_times": {"this_calculation": ["Quantum ESPRESSO, DFPT@PBEsol linear-response Hubbard U with its ground state, 2 runs (10 atoms): 83 s (1 perturbed atom, coarse k- and q-meshes) and 6.1 min (2 perturbed atoms, coarse k-mesh, q-mesh spanning at least 12 Å) on 16 vCPUs (AMD EPYC)."]}}